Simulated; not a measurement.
{"formula": "Ti4GaSbN2", "space_group": "P-6m2", "property": "orbital make-up of the electronic states", "method": {"name": "r²SCAN, with Löwdin's projections of the states", "program": "our DFT code", "known_error": "In our tests on 61 crystals, our DFT code and VASP agreed within 0.05 eV on a centre and 1 point on a share nine times in ten, but another choice of orbitals often changes a share by 10 to 60% of itself, and typically moves a centre by 0.1 eV, or by 0.3 for an early metal's d and 0.7 for a metal's p."}, "notes": ["Our DFT code projects the states on free atoms' orbitals, made orthogonal by Löwdin's method, and our own script averages over energy, so counts and shares are approximate.", "A shell's centre is the mean energy of the middle 80% of its filled states, over all its element's atoms, and its marks are the means around their 10% and 90% points. Its count includes its share of the bonds, so a formally empty shell has one too.", "What a shell has below the lowest energy that is counted, as in the 2s bands of N, O and F, is left out, so its count can be short.", "Energies are from the Fermi level, and states are counted down to −12 eV, or −17 for Ga 4s and Sb 5s. A shell may have gaps between its marks, so its centre is a mean and needn't be a level. Weight in a distant band can pull a mark far out, and the centre too.", "Densities of states are of both spins, and are converged to about 5%, except beside narrow peaks and in dips. Those at the Fermi level are averaged over about 0.1 eV, so beside a steep edge they take in its tail.", "The rest of the states lies in shells that aren't named, such as most elements' outer s, or in no orbital, as between the atoms. Most metals' empty p shells aren't projected on, so their neighbours' counts and shares take in part of that weight.", "These states are calculated without spin–orbit coupling, which would split Sb 5p."], "caution": "The crystal's structure or ground state is in some doubt; see the notes after the results.", "structure": {"cell": {"a": 3.13, "c": 12.969}, "sites": [["Ti", "2g", 0, 0, 0.331], ["Ti", "2h", "1/3", "2/3", 0.1646], ["Ga", "1a", 0, 0, 0], ["Sb", "1d", "1/3", "2/3", 0.5], ["N", "2i", "2/3", "1/3", 0.2468]], "relaxed_in": "r²SCAN", "starting_structure": "a calculated one from the Open Quantum Materials Database"}, "values": {"filled_shells": {"Ti 3d": {"electrons_per_atom": 2.8, "centre_eV": -2.65, "lower_mark_eV": -6.1, "upper_mark_eV": -0.3}, "Ga 4s": {"electrons_per_atom": 1.2, "centre_eV": -6.22, "lower_mark_eV": -8.8, "upper_mark_eV": -3.4}, "Ga 4p": {"electrons_per_atom": 2.3, "centre_eV": -2.69, "lower_mark_eV": -7.0, "upper_mark_eV": -1.1}, "Sb 5s": {"electrons_per_atom": 1.6, "centre_eV": -10.49, "lower_mark_eV": -13.3, "upper_mark_eV": -5.3}, "Sb 5p": {"electrons_per_atom": 3.4, "centre_eV": -4.32, "lower_mark_eV": -7.7, "upper_mark_eV": -1.2}, "N 2p": {"electrons_per_atom": 4.1, "centre_eV": -5.6, "lower_mark_eV": -6.7, "upper_mark_eV": -4.7}}, "states_at_the_fermi_level_per_eV_per_atom": 0.79, "mean_states_per_eV_per_atom_in_ranges_from_the_fermi_level": {"−1.5 to 0 eV": 0.44, "−0.3 to 0 eV": 0.64, "0 to 0.3 eV": 0.75, "0 to 1.5 eV": 0.72}, "shares_at_the_fermi_level_percent": {"Ti 3d": 81, "Sb 5p": 8, "Ga 4p": 4, "N 2p": 2, "the rest": 4}, "states_at_the_fermi_level_per_eV_per_atom_of_its_element": {"Ti 3d": 1.28, "Ga 4s": 0.031, "Ga 4p": 0.26, "Sb 5s": 0.03, "Sb 5p": 0.53, "N 2p": 0.074}}, "ground_state": {"method": "r²SCAN", "program": "our DFT code", "energy_above_hull_meV_per_atom": 118, "magnetic_order": "ferromagnetic", "kind_of_order_is_decided_in_this_method": false}, "notes_on_the_results": {"notes": ["Within 1.5 eV of the Fermi level the density of states, per eV and atom and averaged over about 0.1 eV, is highest (1.04) at the upper end of that range. Within 1.5 eV of the Fermi level it is lowest (0.33) at −0.95 eV.", "The remaining notes are on the crystal's structure and ground state.", "The magnetic order is undecided, since the lowest states are too close to rank with confidence. DFT often gives a metal weak moments that the real one lacks, so this one's may not be real."]}, "run_times": {"this_property": ["Our DFT code, r²SCAN single point with density of states (8 atoms, 507 k-points, 2,880-point k-mesh for the density of states, spin-polarised): 51 s on 16 vCPUs (Intel Xeon)."]}}